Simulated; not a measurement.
{"formula": "MoS2", "space_group": "P6_3/mmc", "property": "point defect", "of": {"defect": "interstitial Al"}, "method": {"name": "DD-RSH-CAM supercell at one k-point, with the atoms relaxed from where r²SCAN+rVV10 left them after a search in PBEsol, and corrected for its size, with r²SCAN+rVV10's changes of energy in a larger supercell of 114 atoms", "program": "VASP 6.6.1, with our DFT code for the band gap and the permittivities, and pydefect 0.10.1 for the correction", "known_error": "This sort of defect wasn't checked systematically, but donors' levels deeper than 0.1 eV were 0.4 eV from measured ones on average, and anion vacancies' 0.2 eV; those tests had no larger supercell and no relaxation in the hybrid. This method failed a later check on impurities of many sorts, though it would have passed without the cases in Ge. It missed 6 of 24 measured levels, and we allowed at most a fifth. With each missed one put at a band edge, it was off by 19% of the gap on average, and a guess of mid-gap by 28%. That leaves out 82 more, which it hadn't settled or hadn't been run for. Of the 17 in hosts other than Ge it missed 3, and was off by 14%, against that guess's 25%."}, "notes": ["Charges from +3 to +1 were calculated, in a supercell of 54 atoms whose images lie 9.5 Å apart. There, at one mean-value k-point, away from Γ, VASP relaxed ten defect structures with PBEsol, and then, with r²SCAN+rVV10, the best at each charge that the defect held. A relaxation stops, often at its first step in the second functional, once it is predicted to gain under 4 meV more in the first or 8 meV in the second, and that gain is counted. One that runs out of steps may have up to 50 meV left. The size correction (after Kumagai and Oba) uses a static permittivity of 5.8 to 14.8 by axis.", "Each charge's spin was chosen at a k-point that splits degenerate levels, and in PBEsol unless another came close there, so a higher one may be the true one. Only its likeliest places were calculated, so a lower one may have been missed. Only the nearest neighbours are listed, so longer bonds may be left out.", "A shallow level's depth isn't the hybrid's own, since the model takes its mass and permittivity from the study in r²SCAN."], "caution": "Some of these results are doubtful; see the notes after them.", "structure": {"cell": {"a": 3.173, "c": 12.435}, "sites": [["Mo", "2c", "1/3", "2/3", 0.25], ["S", "4f", "1/3", "2/3", 0.6249]], "relaxed_in": "r²SCAN+rVV10", "starting_structure": "a measured one from the Crystallography Open Database"}, "values": {"host_band_gap_eV": 1.47, "stable_charges": [3, 2, 1, 0], "further_charges_may_be_stable": true, "transition_levels": [{"charges": "+3/+2", "above_valence_band_eV": 0.11, "below_conduction_band_eV": 1.36}, {"charges": "+2/+1", "above_valence_band_eV": 0.42, "below_conduction_band_eV": 1.06}, {"charges": "+1/0", "above_valence_band_eV": 1.38, "below_conduction_band_eV": 0.09, "kind": "shallow donor"}], "capture_of_a_carrier": {"charge_before": 2, "captures": "electron", "zero_phonon_line_eV": 1.06, "relaxation_energy_eV": 0.03, "mean_phonon_energy_meV": null, "huang_rhys_factor": null, "classical_barrier_to_nonradiative_capture_eV": null, "emission_peak_if_radiative_eV": 1.03, "emission_width_at_300_K_eV": 0.09}}, "ground_state": {"method": "r²SCAN+rVV10", "program": "our DFT code", "energy_above_hull_meV_per_atom": 0, "magnetic_order": "none"}, "notes_on_the_results": {"notes": ["VASP then relaxed the perfect cell and three of the defect's structures in DD-RSH-CAM, on the same lattice but without dispersion forces. The perfect cell's atoms moved by up to 0.02 Å, which gained 0.23 eV, and the defect's structures were given the same moves beforehand. The valence-band top is the perfect cell's highest level, moved by r²SCAN's step from its k-point to the true top. The gap of 1.47 eV is DD-RSH-CAM's by our DFT code on r²SCAN's structure, less the 0.01 eV by which relaxing narrowed it at the cell's k-point. DD-RSH-CAM's share of exact exchange falls from 100% at short range to 8% at long range, which is the inverse of the crystal's electronic permittivity, and is half way between at 0.3 Å. Where a band edge is made of d levels whose shell isn't full, DD-RSH-CAM's gap can be far too wide: by 1 to 3 eV in the monoxides from MnO to NiO (Liu et al., 2020, J. Phys.: Condens. Matter 32, 015502). In our tests it is 0.7 eV too wide in TiO₂, whose shell is empty, and in LiCoO₂, whose cobalt has no moment, it is 6.5 eV where HSE06 gives 4.2.", "With r²SCAN+rVV10, VASP also relaxed the states that are stable or nearly so in a larger supercell, of 114 atoms whose images lie 13.8 Å apart, and corrected them likewise. That changed their energies by +0.54 eV at +3, +0.19 eV at +2 and −0.03 eV at +1. DD-RSH-CAM wasn't run in that cell, and its energies at those charges are given the same changes. A still larger cell might move a level by up to as much again, either way.", "As the Fermi level rises through the gap, the defect's charge goes from +3 to +2, then +1, then 0. (+3/+2) lies 0.11 eV above the valence-band top and 1.36 eV below the conduction-band bottom. (+2/+1) lies 0.42 eV above the valence-band top and 1.06 eV below the conduction-band bottom. (+1/0) is shallow: no supercell had that charge, and a hydrogen-like model with a calculated band mass of 0.78 free-electron masses binds it by roughly 0.09 eV. No negative state was found to be stable in the gap.", "Counting from the valence-band top, the study from r²SCAN+rVV10's energies, in HSE06's gap of 1.5 eV, has (+3/+2) at 0.14 eV; (+2/+1) at 0.45 eV; (+1/0) shallow, about 0.09 eV from the conduction-band bottom by a hydrogen-like model. That puts (+3/+2) 1.34 eV and (+2/+1) 1.02 eV below HSE06's conduction-band bottom.", "At a charge of +3, it has 6 S at 2.40 Å. At a charge of +2, with one unpaired electron and 78% of the atoms' spin on six Mo and one Al, it has 6 S at 2.43 Å. At a charge of +1, it has 6 S at 2.44 Å.", "The defect's own relaxation in DD-RSH-CAM gained 0.01 eV at +3, 0.00 eV at +2 and 0.00 eV at +1.", "At a charge of +2 the defect can capture an electron from the conduction-band bottom, which frees 1.06 eV. The atoms then move, by 1.5 amu^½ Å in mass-weighted distance, and give 0.03 eV to phonons, so the emission peaks at 1.03 eV. They relax too little within the cell for the phonons' energy to be told from noise, but by a classical estimate the band is 0.09 eV wide at half its height at 300 K. As it came, that energy is 25 meV, for a Huang–Rhys factor of 1.2, which is only for information. The two states' parabolas cross 8.7 eV up, which is the classical barrier to capture without light. Any error in DD-RSH-CAM's gap passes into these energies. With so little relaxation the barrier can't be told from noise either. This hybrid's light wasn't checked against measurement.", "No run was made at a charge of 0, so a deeper state there isn't ruled out. No run was made at a negative charge, since the search stops where PBEsol shows no level of the defect's own for more electrons, so such a state isn't ruled out. That near the valence-band top, and at so high a charge, (+3/+2) may not lie in the gap at all, given the error of the correction for the cell's size.", "The functionals r²SCAN+rVV10, HSE06 and DD-RSH-CAM agree that this defect can turn positive (a donor level), and that it is stable at a charge of +3, +2, +1 and 0. A level counts here however deep it is, and needn't dope the crystal. Further charges may be stable in each. Of the levels that can be compared, (+3/+2) differs most: r²SCAN+rVV10, HSE06 and DD-RSH-CAM put it 10%, 10% and 7% of the way up their gaps, and differ by 3% of the gap. These results aren't independent: each hybrid starts from r²SCAN+rVV10's structures and spins and tries no other charge, and r²SCAN+rVV10 takes HSE06's band edges.", "Across a series of dopants between the atoms in this crystal, r²SCAN+rVV10 and HSE06 mostly agree on the trend of the levels that both give as values. Among 18 dopants, 64 pairs of those levels have the same charges and lie at least 5% of the gap apart in some functional, and both put 55 of these pairs in the same order. That leaves out any level that one of them doesn't settle, on which they may agree less. On whether a dopant can turn positive, negative, both or neither anywhere in the gap, they agree for 22 of the 23 whose stable charges both give. DD-RSH-CAM has too few of those levels to be compared.", "The remaining notes are on the crystal's structure and ground state.", "At its size, the gap in r²SCAN+rVV10 is typically 20 to 40% too narrow, by our tests, and can be under half the real one."]}, "run_times": {"this_property": ["Our DFT code, r²SCAN DFPT permittivity and Born charges with their ground state (6 atoms, 243 k-points, further k-points of its own for the field's response): 32 s on 4 vCPUs (Intel Xeon).", "Our DFT code, RPA@r²SCAN dielectric matrix at one q-point with its ground state (6 atoms, 9 k-points, 973 empty bands, 150 eV screening cutoff): 5 s on 16 vCPUs (AMD EPYC).", "Our DFT code, DD-RSH-CAM single point (6 atoms, 243 k-points): 16 s on 16 vCPUs (AMD EPYC).", "Our DFT code, DD-RSH-CAM's screened stand-in single point with band energies (6 atoms, 243 k-points, bands at 4 k-points): 43 s on 16 vCPUs (AMD EPYC).", "Our DFT code, r²SCAN single point, 2 runs (6 atoms): 4 s (98 k-points) and 9 s (432 k-points) on 4 vCPUs (Intel Xeon).", "Our DFT code, r²SCAN single point with band energies, 4 runs (6 atoms): from 7 s (98 k-points, bands at 8 k-points) to 11 s (98 k-points, bands at 79 k-points) on 4 vCPUs (Intel Xeon), summing to 34 s.", "Our DFT code, HSE06 single point with band energies (6 atoms, 243 k-points, bands at 4 k-points): 47 s on 16 vCPUs (Intel Xeon).", "Our DFT code, r²SCAN DFPT Γ-point phonons, permittivity and Born charges with their ground state (6 atoms, 243 k-points, further k-points of its own for the field's response): 12 s on 16 vCPUs (Intel Xeon).", "pydefect, finite-size charge corrections, 21 runs: 2 to 3 s each on 4 vCPUs, summing to 51 s.", "Its runs, timed or not, include those on the perfect crystal, and the semilocal search for the defect's structures."]}}